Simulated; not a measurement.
{"subject": "Diffusion of Br along the coincidence interface of Ir(111) with O-terminated α-quartz SiO2(0001)", "series": ["Solutes and the host's own atoms diffusing along the coincidence interface of Ir(111) with O-terminated α-quartz SiO2(0001), in which the moving element changes", "Diffusion of Br along interfaces of Ir (fcc), in which the liner or cap changes"], "method": "Plane-wave PAW r²SCAN, at a cutoff of 570 eV, with no spin–orbit coupling, zero-point energy, tunnelling or entropy. The periodic cell has 146 sites and one defect, 9.8 Å from its images. Its size is fixed, as are the atoms at its second interface, 12.7 Å away through the Ir and 11.2 Å on the other side. The perfect crystal's cell has 108 sites, and meshes that are about as dense. A learned potential proposed the defect's forms and the hops between them, some of several atoms at once, from 4.5 Å into the Ir, where heights are negative, to 1.0 Å beyond the interface. The guest wasn't tried on the sites of the SiO2 or inside that, where it may lie lower. An optimiser of ours then relaxed on r²SCAN's forces the forms that might be lowest, and the forms and saddles of the lowest routes, aiming at 0.03 eV/Å, on 6 k-points and with a Gaussian smearing of 0.25 eV. Those runs had no spin. It passed by those of the host's hops that the potential, corrected by the case's DFT results, put about 0.3 eV or more under their route's top. For some lesser hop it found only a path that stays under the route's top, and no saddle. Hops in which atoms pass from site to site in a ring round the cell were left out. Each relaxed hop was traced from end to end, in steps that move no atom by more than about 1 Å, so a short one may have no points but its ends and its top. No frequencies were calculated. Each energy is a single point on 31 k-points, with a search for lower electronic states, extrapolated from a smearing of 0.15 eV. There the program solves a few k-points and interpolates to the rest, and the search's trials take a coarser mesh. The other methods are such single points on r²SCAN's deciding structures, on 31 k-points, scaled to their own volume of Ir: PBEsol (510 eV, lengths × 0.9959) and RPBE (510 eV, lengths × 1.011). Lengths, charges and moments are r²SCAN's. A route is a chain of hops that carries Br on without end, at least partly along the named direction, and its migration barrier is its highest point over that defect's lowest form. A guest and its vacancy or extra atom travel together, within about half the cell's width, so routes on which they part are left out. Each activation energy counts from the lowest state in its own cell, so where the interface binds the mover it can have a higher one than the crystal and still carry more. An activation energy adds the cost of forming that defect from the lowest state of Br in the same cell, with the host's atoms taken from or given to the perfect crystal.", "known_errors": "In random cases without a gap, a second search, twice as hard and on another potential, changed the easiest direction's value by 0.03 eV on average (2% of the mean value), and by over 0.1 eV in 4 of 32, and the other direction's by 0.02 eV on average (1% of the mean value), and by over 0.1 eV in 3 of 32. In tests, mostly of metals' grain boundaries, a new search in a cell of about twice the area changed the easiest direction's value by 0.15 eV on average (8% of the mean value), and by over 0.1 eV in 7 of 12, and the other direction's by 0.13 eV on average (6% of the mean value), and by over 0.1 eV in 3 of 11. One ordered boundary or interface at 0 K isn't a real one, which is more disordered and has many routes.", "lab_check": "This sort missed its lab check, of activation energies along wires' interfaces. Differences between liners or caps were off by 0.39 eV, or 128% of their measured size. Real liners and caps are often amorphous, and ours are crystals.", "clean_interface": {"method": "r²SCAN", "surface_cells_of_wire_and_partner": [13, 4], "angle_between_their_shortest_lattice_vectors_deg": 13.9, "wire_strain_percent": 0, "partner_principal_strains_percent": [-0.4, -0.4], "wire_thickness_A": 12.7, "partner_thickness_A": 11.1, "wire_atoms_in_a_full_layer": 13, "wire_atoms_added_at_the_interface": 0, "wires_outer_layers": [{"atoms": 13, "spacing_from_the_partners_first_layer_A": 1.86}], "pairs_across_the_interface": {"Ir-O": {"shortest_A": 1.94, "within_2.48_A": {"pairs_per_nm2": 14.4, "mean_A": 2.1}}, "Ir-Si": {"shortest_A": 3.01, "within_3.02_A": {"pairs_per_nm2": 1.2, "mean_A": 3.01}}}, "work_of_parting_one_layer_within_the_wire_J_m2": 5.17, "partner": "Every layer of it has distorted, by 0.25 to 0.74 Å.", "found_by": "learned potentials' searches over translations and the number of the wire's atoms, with the lowest forms relaxed in r²SCAN. The orientation and termination were chosen, and the interface was kept sharp."}, "doubts": ["Some of these results are doubtful; see the notes after them."], "in_the_perfect_crystal": [{"defect": "Br on a site", "searched": {"PET-MAD": {"starts": 5, "forms": 1}, "r²SCAN": {"forms": 1}}, "forms": [{"form": "A", "Br": {"neighbours_A": {"Ir": [2.51, 2.55, 2.63, 2.68, 2.72, 2.76, 2.83, 2.87, 2.9, 2.95, 3.01, 3.04]}, "next_atom_beyond_those_A": 3.59, "Voronoi_volume_A3": 15.0, "from_the_nearest_Ir_site_A": 0.31, "Bader_charge_e": 0.0}, "over_the_lowest_form_eV": {"r²SCAN": 0.0}}], "lowest_form_over_the_lowest_state_of_Br_here_eV": {"r²SCAN": 0.0, "PBEsol": 0.0, "RPBE": 0.0}}, {"defect": "Br in place of Ir, with one Ir vacancy", "searched": {"PET-MAD": {"starts": 20, "forms": 6, "paths": 16}, "r²SCAN": {"forms": 2, "paths": 1}}, "forms": [{"form": "A", "Br": {"neighbours_A": {"Ir": [2.47, 2.47, 2.47, 2.48]}, "next_atom_beyond_those_A": 2.92, "Voronoi_volume_A3": 17.8, "from_the_nearest_Ir_site_A": 0.89, "Bader_charge_e": -0.07}, "emptiest_Ir_site_before_it_was_emptied": {"neighbours_A": {"Ir": [2.72, 2.72, 2.72, 2.72, 2.72, 2.72, 2.72, 2.72, 2.72, 2.72, 2.72, 2.72]}, "next_atom_beyond_those_A": 3.84, "Voronoi_volume_A3": 14.2}, "nearest_atom_to_that_site_now_A": 1.83, "Br_to_that_A": 1.83, "over_the_lowest_form_eV": {"r²SCAN": 0.0}}, {"form": "B", "Br": {"neighbours_A": {"Ir": [2.56, 2.56, 2.57, 2.57, 2.77, 2.8, 2.81, 2.83, 3.01, 3.02, 3.04, 3.04]}, "next_atom_beyond_those_A": 3.49, "Voronoi_volume_A3": 15.1, "from_the_nearest_Ir_site_A": 0.36, "Bader_charge_e": -0.02}, "emptiest_Ir_site_before_it_was_emptied": {"neighbours_A": {"Ir": [2.72, 2.72, 2.72, 2.72, 2.72, 2.72, 2.72, 2.72, 2.72, 2.72, 2.72, 2.72]}, "next_atom_beyond_those_A": 3.84, "Voronoi_volume_A3": 14.2}, "nearest_atom_to_that_site_now_A": 2.61, "Br_to_that_A": 4.4, "over_the_lowest_form_eV": {"r²SCAN": 1.47}}], "lowest_form_over_the_lowest_state_of_Br_here_eV": {"r²SCAN": 0.05, "PBEsol": 0.53, "RPBE": 0.19}, "main_hops": [{"hop": 1, "between_forms": ["A", "B"], "atoms_that_move_A": [["Ir", 2.58]], "Ir_at_the_top": {"neighbours_A": {"Ir": [2.46, 2.48, 2.51, 2.54, 2.76, 2.87, 3.03, 3.11], "Br": [2.91]}, "next_atom_beyond_those_A": 3.46, "Voronoi_volume_A3": 17.2, "Bader_charge_e": 0.08}, "top_over_its_two_ends_eV": {"r²SCAN": [3.04, 1.57]}, "top_over_the_lowest_form_eV": {"r²SCAN": 3.04}}], "lowest_route_in_any_direction": {"hops_in_a_repeat": 4, "repeat_A": 2.72, "highest_hop": 1, "migration_barrier_eV": {"r²SCAN": 3.04, "PBEsol": 3.06, "RPBE": 2.79}}}, {"defect": "Br as an interstitial, or on a site beside an interstitial Ir atom", "not_calculated": "The learned potential put this defect's forms, and any routes that it found, over 1 eV above another's."}], "at_the_interface": [{"defect": "Br on a site", "searched": {"PET-MAD": {"starts": 42, "forms": 24}, "r²SCAN": {"forms": 1}}, "forms": [{"form": "A", "Br": {"height_A": 0.01, "neighbours_A": {"Ir": [2.49, 2.53]}, "next_atom_beyond_those_A": 2.82, "Voronoi_volume_A3": 18.2, "from_the_nearest_Ir_site_A": 1.17, "Bader_charge_e": -0.11}, "over_the_lowest_form_eV": {"r²SCAN": 0.0}}], "lowest_form_over_the_lowest_state_of_Br_here_eV": {"r²SCAN": 0.61, "PBEsol": 0.53, "RPBE": 0.67}}, {"defect": "Br in place of Ir, with one Ir vacancy", "searched": {"PET-MAD": {"starts": 292, "forms": 212, "paths": 360}, "r²SCAN": {"forms": 24, "paths": 14, "further_tops_looked_at": 14}}, "forms": [{"form": "A", "Br": {"height_A": -0.46, "neighbours_A": {"Ir": [2.51, 2.57, 2.74], "O": [2.92, 2.93, 2.98, 3.16]}, "next_atom_beyond_those_A": 3.2, "Voronoi_volume_A3": 19.7, "from_the_nearest_Ir_site_A": 1.06, "Bader_charge_e": -0.19}, "emptiest_Ir_site_before_it_was_emptied": {"height_A": -1.0, "neighbours_A": {"O": [2.06]}, "next_atom_beyond_those_A": 2.62, "Voronoi_volume_A3": 13.9}, "nearest_atom_to_that_site_now_A": 1.84, "Br_to_that_A": 1.84, "over_the_lowest_form_eV": {"r²SCAN": 0.0}}, {"form": "B", "Br": {"height_A": -1.09, "neighbours_A": {"Ir": [2.53, 2.64, 2.65, 2.66, 2.82, 2.87, 2.98, 3.03], "O": [2.75, 3.06]}, "next_atom_beyond_those_A": 3.47, "Voronoi_volume_A3": 18.0, "from_the_nearest_Ir_site_A": 0.27, "Bader_charge_e": -0.09}, "emptiest_Ir_site_before_it_was_emptied": {"height_A": -3.17, "neighbours_A": {"Ir": [2.66, 2.67, 2.67, 2.67, 2.68, 2.71, 2.71, 2.72, 2.72, 2.73, 2.75, 2.76]}, "next_atom_beyond_those_A": 3.79, "Voronoi_volume_A3": 14.0}, "nearest_atom_to_that_site_now_A": 2.51, "Br_to_that_A": 2.51, "over_the_lowest_form_eV": {"r²SCAN": 2.33}}, {"form": "C", "Br": {"height_A": -0.28, "neighbours_A": {"Ir": [2.47, 2.49, 2.52]}, "next_atom_beyond_those_A": 2.85, "Voronoi_volume_A3": 16.2, "from_the_nearest_Ir_site_A": 0.88, "Bader_charge_e": -0.03}, "emptiest_Ir_site_before_it_was_emptied": {"height_A": -3.16, "neighbours_A": {"Ir": [2.65, 2.66, 2.67, 2.69, 2.69, 2.7, 2.7, 2.71, 2.72, 2.72, 2.73, 2.76]}, "next_atom_beyond_those_A": 3.81, "Voronoi_volume_A3": 13.9}, "nearest_atom_to_that_site_now_A": 1.6, "Br_to_that_A": 3.22, "host_atoms_well_off_their_sites": 1, "over_the_lowest_form_eV": {"r²SCAN": 3.5}}], "lowest_form_over_the_lowest_state_of_Br_here_eV": {"r²SCAN": 0.0, "PBEsol": 0.0, "RPBE": 0.0}, "main_hops": [{"hop": 1, "between_forms": ["C", "one that isn't listed"], "atoms_that_move_A": [["Ir", 1.53]], "Ir_at_the_top": {"height_A": -2.66, "neighbours_A": {"Ir": [2.46, 2.58, 2.58, 2.71, 2.77, 2.94, 3.12], "Br": [2.56]}, "next_atom_beyond_those_A": 3.24, "Voronoi_volume_A3": 17.7, "Bader_charge_e": 0.16}, "top_over_the_lowest_form_eV": {"r²SCAN": 3.54}}, {"hop": 2, "between_forms": ["C", "B"], "atoms_that_move_A": [["Ir", 1.6], ["Br", 1.1]], "Br_at_the_top": {"height_A": -0.29, "neighbours_A": {"Ir": [2.47, 2.56, 2.57, 2.78, 3.11], "O": [2.81, 2.88, 2.89, 2.96, 2.98]}, "next_atom_beyond_those_A": 3.16, "Voronoi_volume_A3": 16.3, "Bader_charge_e": -0.04}, "top_over_its_two_ends_eV": {"r²SCAN": [0.09, 1.27]}, "top_over_the_lowest_form_eV": {"r²SCAN": 3.6}}], "lowest_route_along_[-101]": {"hops_in_a_repeat": 15, "repeat_A": {"[-101]": 6.8, "[1-21]": 7.06}, "highest_hop": 2, "migration_barrier_eV": {"r²SCAN": 3.6, "PBEsol": 3.69, "RPBE": 3.36}}, "lowest_route_along_[1-21]": {"hops_in_a_repeat": 15, "repeat_A": {"[-101]": 6.8, "[1-21]": 7.06}, "highest_hop": 2, "migration_barrier_eV": {"r²SCAN": 3.6, "PBEsol": 3.69, "RPBE": 3.36}}}, {"defect": "Br as an interstitial, or on a site beside an interstitial Ir atom", "searched": {"PET-MAD": {"starts": 312, "forms": 103, "paths": 129}, "r²SCAN": {"forms": 13, "paths": 4, "further_tops_looked_at": 19}}, "forms": [{"form": "A", "Br": {"height_A": 1.29, "neighbours_A": {"Ir": [2.37, 3.17], "O": [2.73, 2.8, 2.83, 2.88, 2.92, 2.96, 3.06], "Si": [2.98, 3.13]}, "next_atom_beyond_those_A": 3.22, "Voronoi_volume_A3": 18.6, "from_the_nearest_Ir_site_A": 2.38, "Bader_charge_e": -0.17}, "host_atoms_well_off_their_sites": 3, "over_the_lowest_form_eV": {"r²SCAN": 0.0}}, {"form": "B", "Br": {"height_A": 1.13, "neighbours_A": {"O": [2.02, 2.09]}, "next_atom_beyond_those_A": 2.46, "Voronoi_volume_A3": 16.1, "from_the_nearest_Ir_site_A": 2.4, "Bader_charge_e": 0.49}, "host_atoms_well_off_their_sites": 3, "over_the_lowest_form_eV": {"r²SCAN": 0.01}}, {"form": "C", "Br": {"height_A": 1.34, "neighbours_A": {"Ir": [2.33], "O": [2.48, 2.63, 2.7, 2.77, 2.78, 3.0], "Si": [2.87]}, "next_atom_beyond_those_A": 3.1, "Voronoi_volume_A3": 17.5, "from_the_nearest_Ir_site_A": 2.32, "Bader_charge_e": -0.01}, "host_atoms_well_off_their_sites": 1, "over_the_lowest_form_eV": {"r²SCAN": 0.39}}, {"form": "D", "Br": {"height_A": 0.8, "neighbours_A": {"Ir": [2.28, 2.4, 2.9], "O": [2.41, 2.54, 2.69, 2.72, 2.86], "Si": [2.8]}, "next_atom_beyond_those_A": 2.93, "Voronoi_volume_A3": 14.3, "from_the_nearest_Ir_site_A": 2.08, "Bader_charge_e": 0.05}, "over_the_lowest_form_eV": {"r²SCAN": 1.05}}], "main_hops": [{"hop": 1, "between_forms": ["C", "D"], "atoms_that_move_A": [["Br", 3.78], ["O", 1.03], ["O", 0.97]], "Br_at_the_top": {"height_A": 0.83, "neighbours_A": {"Ir": [2.31, 2.4, 2.86], "O": [2.43, 2.58, 2.69, 2.79], "Si": [2.87, 2.93]}, "next_atom_beyond_those_A": 2.96, "Voronoi_volume_A3": 15.2, "Bader_charge_e": -0.0}, "top_over_its_two_ends_eV": {"r²SCAN": [0.81, 0.14]}, "top_over_the_lowest_form_eV": {"r²SCAN": 1.2}}], "lowest_route_along_[-101]": {"highest_hop": 1}, "lowest_route_along_[1-21]": {"highest_hop": 1}}], "result": {"in the perfect crystal": {"carried_in_r²SCAN_by": "Br in place of Ir, with one Ir vacancy", "activation_energy_eV": {"r²SCAN": 3.1, "PBEsol": 3.6, "RPBE": 2.99}}, "along [-101]": {"carried_in_r²SCAN_by": "Br as an interstitial, or on a site beside an interstitial Ir atom", "activation_energy_eV": {"r²SCAN": 2.4, "PBEsol": 2.04, "RPBE": 2.43}}, "along [1-21]": {"carried_in_r²SCAN_by": "Br as an interstitial, or on a site beside an interstitial Ir atom", "activation_energy_eV": {"r²SCAN": 2.4, "PBEsol": 2.04, "RPBE": 2.43}}, "segregation_energy_eV_negative_if_bound": {"r²SCAN": -4.98, "PBEsol": -4.45, "RPBE": -4.57}, "easiest_top_over_the_lowest_state_in_the_perfect_crystal_eV": {"r²SCAN": -2.58, "PBEsol": -2.4, "RPBE": -2.14}, "easiest_direction_less_the_perfect_crystal_eV": {"r²SCAN": -0.7, "PBEsol": -1.55, "RPBE": -0.56}, "agreement": "The methods agree on the sign. In r²SCAN, PBEsol and RPBE the activation energy is lower along the interface. They span 0.99 eV, or 64% of the largest.", "with_the_segregation_energy_counted": {"about": "That difference plus the segregation energy is the change in the activation energy of the flux of Br, while it's dilute and in equilibrium with the perfect crystal. A strongly bound one soon fills its sites, and then gains less.", "easiest_direction_less_the_perfect_crystal_eV": {"r²SCAN": -5.68, "PBEsol": -6.0, "RPBE": -5.12}, "agreement": "The methods agree on the sign. In r²SCAN, PBEsol and RPBE that flux has a lower activation energy along the interface. They span 0.88 eV, or 15% of the largest."}, "log10_rates": {"about": "The common logarithm of (kT/h) exp(−E/kT), per second, with that activation energy as E. The prefactor is assumed, and entropies and correlation are left out, so it may be off by a few powers of ten.", "at_100_C": {"easiest direction": {"r²SCAN": -19.5, "PBEsol": -14.7, "RPBE": -19.9, "spread": 5.2}, "perfect crystal": {"r²SCAN": -29.0, "PBEsol": -35.7, "RPBE": -27.5, "spread": 8.2}}, "at_400_C": {"easiest direction": {"r²SCAN": -4.8, "PBEsol": -2.1, "RPBE": -5.0, "spread": 2.9}, "perfect crystal": {"r²SCAN": -10.1, "PBEsol": -13.8, "RPBE": -9.2, "spread": 4.6}}}}, "structures": {"of": "Br as an interstitial, or on a site beside an interstitial Ir atom, at the interface, relaxed in r²SCAN", "cell_A": [[9.5154, 2.3545, 0.0], [-6.7967, 7.0634, 0.0], [0.8996, 0.0481, 23.8872]], "interface_at_z_A": 11.94, "symbols": "Si Si Si Si O O O O O O O O Ir Ir Ir Ir Ir Ir Ir Ir Ir Ir Ir Ir Ir O O O O O O O O Si Si Si Si O O O O O O O O Si Si Si Si O O O O O O O O Si Si Si Si O O O O O O O O Si Si Si Si O O O O O O O O Ir Ir Ir Ir Ir Ir Ir Ir Ir Ir Ir Ir Ir Ir Ir Ir Ir Ir Ir Ir Ir Ir Ir Ir Ir Ir Ir Ir Ir Ir Ir Ir Ir Ir Ir Ir Ir Ir Ir Ir Ir Ir Ir Ir Ir Ir Ir Ir Ir Ir Ir Ir Ir Ir Ir Ir Ir Ir Ir Ir Ir Ir Ir Ir Ir Br", "lowest_form_A": [[6.92, 3.02, 21.11], [3.66, 5.94, 20.97], [1.98, 1.24, 21.06], [-1.11, 5.53, 21.12], [6.95, 1.86, 22.28], [3.87, 4.54, 21.79], [-5.1, 6.9, 21.82], [-1.07, 4.18, 21.99], [-1.36, 6.79, 22.16], [1.69, 2.42, 22.22], [2.85, 6.95, 21.95], [6.92, 4.42, 21.89], [-5.23, 6.78, 23.82], [-0.68, 2.0, 0.01], [-2.09, 4.31, 0.05], [-2.53, 6.75, 23.87], [1.99, 2.03, 0.01], [0.62, 4.4, 0.06], [-0.79, 6.67, 0.04], [4.71, 2.02, 0.02], [4.2, 4.46, 23.78], [2.86, 6.81, 23.87], [7.37, 2.01, 0.01], [6.94, 4.45, 23.86], [4.71, 6.74, 0.04], [-1.99, 7.68, 13.02], [1.94, 5.06, 12.91], [-0.68, 0.3, 12.9], [6.71, 4.99, 13.29], [0.67, 7.37, 12.98], [3.47, 2.89, 12.94], [4.9, 6.56, 12.49], [-0.42, 2.84, 12.77], [1.08, 6.06, 13.84], [4.37, 1.94, 13.88], [5.76, 6.16, 13.88], [-0.43, 1.56, 13.9], [5.67, 2.75, 14.42], [2.06, 6.51, 15.05], [0.94, 1.94, 14.67], [-2.84, 4.97, 14.55], [-0.22, 5.29, 14.44], [3.53, 1.57, 15.22], [4.62, 5.71, 14.9], [8.15, 3.44, 15.12], [6.7, 2.94, 15.63], [3.33, 5.91, 15.85], [2.01, 1.38, 15.74], [-1.47, 5.12, 15.44], [6.77, 1.54, 16.42], [2.96, 4.47, 16.46], [-5.0, 6.89, 16.14], [-1.39, 3.75, 16.29], [-1.47, 6.37, 16.47], [1.81, 2.2, 17.1], [3.66, 6.95, 17.03], [6.33, 4.12, 16.69], [-0.67, 7.47, 17.36], [2.4, 3.58, 17.68], [4.0, 8.45, 17.46], [7.32, 5.21, 17.38], [-1.75, 8.08, 18.39], [1.19, 4.32, 18.43], [2.72, 9.21, 18.07], [6.35, 6.13, 18.26], [0.6, 6.83, 18.14], [3.62, 3.24, 18.68], [-4.39, 6.04, 18.63], [-1.1, 2.16, 18.33], [1.22, 5.75, 19.16], [4.44, 2.09, 19.43], [-3.56, 4.87, 19.37], [9.18, 3.34, 19.1], [5.64, 2.83, 20.18], [2.77, 5.96, 19.61], [0.99, 1.54, 19.83], [-2.22, 5.52, 19.98], [0.34, 5.77, 20.5], [3.49, 1.36, 20.52], [5.11, 6.53, 20.56], [8.23, 2.73, 20.24], [-4.81, 5.96, 2.13], [0.63, 1.22, 2.19], [-0.73, 3.58, 2.2], [-2.1, 5.92, 2.21], [3.34, 1.24, 2.13], [2.01, 3.6, 2.18], [0.63, 5.96, 2.12], [-0.73, 8.29, 2.22], [4.69, 3.6, 2.12], [3.33, 5.95, 2.15], [2.0, 8.31, 2.12], [7.43, 3.6, 2.12], [6.05, 5.93, 2.18], [-3.45, 5.16, 4.38], [-4.81, 7.49, 4.37], [0.64, 2.79, 4.39], [-0.73, 5.14, 4.37], [-2.08, 7.5, 4.4], [3.35, 2.78, 4.36], [1.99, 5.14, 4.38], [0.64, 7.5, 4.38], [6.07, 2.79, 4.38], [4.7, 5.13, 4.38], [3.36, 7.49, 4.4], [8.79, 2.79, 4.37], [-2.09, 2.79, 4.36], [-2.08, 4.34, 6.61], [-3.43, 6.71, 6.62], [2.0, 2.0, 6.61], [0.64, 4.35, 6.6], [-0.72, 6.72, 6.59], [4.72, 2.0, 6.58], [3.36, 4.35, 6.6], [1.99, 6.7, 6.6], [7.43, 2.01, 6.61], [6.07, 4.35, 6.6], [4.72, 6.71, 6.59], [-6.16, 6.71, 6.59], [-0.73, 2.0, 6.61], [-0.74, 3.54, 8.82], [-2.09, 5.92, 8.84], [3.37, 1.22, 8.84], [1.98, 3.55, 8.86], [0.63, 5.92, 8.81], [-0.72, 8.25, 8.84], [4.71, 3.56, 8.82], [3.33, 5.89, 8.8], [1.99, 8.26, 8.84], [7.45, 3.57, 8.82], [6.09, 5.91, 8.77], [-4.8, 5.92, 8.76], [0.63, 1.21, 8.84], [0.63, 2.77, 10.99], [-0.76, 5.14, 10.94], [-2.04, 7.51, 11.05], [3.36, 2.8, 10.99], [2.0, 5.12, 10.98], [0.64, 7.46, 11.02], [6.08, 2.79, 10.94], [4.8, 5.11, 10.93], [3.36, 7.47, 10.91], [8.79, 2.74, 10.97], [-2.06, 2.77, 11.41], [-3.4, 5.1, 10.94], [2.02, 0.38, 10.95], [2.06, -0.23, 13.24]], "top_of_the_easiest_route_A": [[6.92, 3.02, 21.11], [3.66, 5.94, 20.97], [1.98, 1.24, 21.06], [-1.11, 5.53, 21.12], [6.95, 1.86, 22.28], [3.87, 4.54, 21.79], [-5.1, 6.9, 21.82], [-1.07, 4.18, 21.99], [-1.36, 6.79, 22.16], [1.69, 2.42, 22.22], [2.85, 6.95, 21.95], [6.92, 4.42, 21.89], [-5.23, 6.78, 23.82], [-0.68, 2.0, 0.01], [-2.09, 4.31, 0.05], [-2.53, 6.75, 23.87], [1.99, 2.03, 0.01], [0.62, 4.4, 0.06], [-0.79, 6.67, 0.04], [4.71, 2.02, 0.02], [4.2, 4.46, 23.78], [2.86, 6.81, 23.87], [7.37, 2.01, 0.01], [6.94, 4.45, 23.86], [4.71, 6.74, 0.04], [-2.05, 7.69, 13.03], [2.11, 5.0, 12.92], [0.46, 0.35, 12.79], [6.01, 5.27, 12.75], [0.4, 6.93, 12.92], [3.48, 2.87, 12.99], [4.95, 7.64, 12.75], [-0.33, 2.82, 12.92], [1.16, 5.88, 13.87], [4.39, 1.93, 13.94], [5.66, 6.55, 13.75], [-0.04, 1.53, 13.87], [5.61, 2.84, 14.6], [2.11, 6.58, 14.98], [1.22, 1.85, 14.78], [-2.57, 4.89, 14.45], [0.06, 5.02, 14.67], [3.7, 1.39, 15.29], [4.68, 6.01, 14.9], [8.28, 3.4, 14.94], [6.85, 2.97, 15.66], [3.36, 6.0, 15.82], [2.22, 1.26, 15.87], [-1.32, 5.06, 15.48], [6.92, 1.55, 16.39], [3.07, 4.5, 16.37], [-4.88, 6.79, 16.24], [-1.33, 3.78, 16.44], [-1.36, 6.4, 16.4], [2.02, 2.17, 17.18], [3.53, 6.98, 17.1], [6.5, 4.12, 16.72], [-0.62, 7.51, 17.32], [2.52, 3.64, 17.62], [3.96, 8.46, 17.53], [7.33, 5.27, 17.49], [-1.75, 8.17, 18.28], [1.26, 4.38, 18.31], [2.7, 9.35, 18.01], [6.26, 6.17, 18.26], [0.6, 6.9, 18.19], [3.71, 3.38, 18.68], [-4.51, 6.04, 18.76], [-1.15, 2.27, 18.53], [1.24, 5.77, 19.14], [4.45, 2.13, 19.39], [-3.6, 4.88, 19.42], [9.16, 3.38, 19.15], [5.66, 2.8, 20.17], [2.77, 5.98, 19.61], [0.98, 1.57, 19.85], [-2.23, 5.53, 19.97], [0.34, 5.7, 20.47], [3.47, 1.38, 20.45], [5.14, 6.51, 20.62], [8.24, 2.69, 20.27], [-4.82, 5.97, 2.13], [0.62, 1.23, 2.18], [-0.74, 3.59, 2.19], [-2.11, 5.93, 2.2], [3.33, 1.25, 2.13], [2.0, 3.61, 2.17], [0.63, 5.97, 2.12], [-0.74, 8.3, 2.22], [4.68, 3.61, 2.12], [3.33, 5.96, 2.15], [1.98, 8.32, 2.11], [7.42, 3.61, 2.12], [6.04, 5.94, 2.17], [-3.47, 5.17, 4.38], [-4.83, 7.51, 4.36], [0.62, 2.8, 4.39], [-0.75, 5.15, 4.37], [-2.1, 7.52, 4.4], [3.33, 2.8, 4.37], [1.98, 5.17, 4.37], [0.62, 7.51, 4.37], [6.05, 2.8, 4.38], [4.69, 5.16, 4.38], [3.33, 7.51, 4.39], [8.77, 2.81, 4.36], [-2.11, 2.8, 4.36], [-2.11, 4.37, 6.6], [-3.47, 6.73, 6.61], [1.98, 2.02, 6.6], [0.61, 4.38, 6.59], [-0.74, 6.73, 6.57], [4.68, 2.02, 6.6], [3.31, 4.39, 6.57], [1.96, 6.73, 6.6], [7.41, 2.02, 6.61], [6.04, 4.38, 6.59], [4.68, 6.73, 6.6], [-6.19, 6.73, 6.59], [-0.74, 2.02, 6.61], [-0.78, 3.58, 8.82], [-2.13, 5.96, 8.82], [3.3, 1.23, 8.87], [1.94, 3.57, 8.86], [0.61, 5.93, 8.8], [-0.76, 8.25, 8.81], [4.63, 3.58, 8.78], [3.32, 5.91, 8.85], [1.96, 8.27, 8.85], [7.42, 3.58, 8.78], [6.04, 5.96, 8.78], [-4.85, 5.96, 8.76], [0.6, 1.25, 8.79], [0.5, 2.84, 11.02], [-0.8, 5.16, 10.93], [-2.14, 7.52, 11.05], [3.34, 2.81, 11.02], [1.99, 5.11, 10.99], [0.61, 7.39, 10.99], [5.98, 2.79, 10.82], [4.72, 5.16, 10.96], [3.37, 7.48, 10.97], [8.82, 2.78, 11.02], [-2.18, 2.91, 10.99], [-3.52, 5.25, 10.95], [1.9, 0.51, 10.98], [-2.33, 0.2, 12.77]]}, "notes_on_the_results": {"doubts": ["For Br in place of Ir, with one Ir vacancy, at the interface: in this narrow cell it can travel through its periodic image, by a closed row of displaced atoms or by leaving a part of itself behind, which is no lone defect's route. Such forms, and the hops whose proposed paths do so, were set aside. ", "For Br as an interstitial, or on a site beside an interstitial Ir atom, at the interface: the host can rebuild around it into a structure that is 2.30 eV lower in r²SCAN, at the relaxations' settings. That was set aside, so its forms here are only metastable, and a route through rebuilt ones might have a lower top."]}, "run_times": ["search for forms and paths on the learned potential PET-MAD, 36 runs (107 to 147 atoms): 2 to 2,326 s each on 8 vCPUs (AMD EPYC, Intel Xeon).", "search for forms and paths on the learned potential PET-MAD, 3 runs (145 to 147 atoms): 3,244 to 7,570 s each on 16 vCPUs (AMD EPYC, Intel Xeon).", "force constants on the learned potential PET-MAD, from which DFT's optimiser starts, 25 runs (145 to 147 atoms): 46 to 293 s each on 8 vCPUs (AMD EPYC, Intel Xeon).", "r²SCAN relaxations of forms, paths and saddles in the DFT code, 34 runs (145 to 147 atoms): 12 to 541 s each on one H100.", "r²SCAN single point, with a search for lower electronic states, in the DFT code, 15 runs (107 to 147 atoms): 46 to 76 s each on one H100.", "PBEsol stresses of the perfect crystal, for its lattice, in the DFT code (1 atoms): 5 s on 16 vCPUs (AMD EPYC).", "PBEsol single point, with a search for lower electronic states, in the DFT code, 9 runs (107 to 147 atoms): 22 to 26 s each on one H100.", "RPBE stresses of the perfect crystal, for its lattice, in the DFT code (1 atoms): 5 s on 16 vCPUs (AMD EPYC).", "RPBE single point, with a search for lower electronic states, in the DFT code, 9 runs (107 to 147 atoms): 24 to 31 s each on one H100.", "r²SCAN single point, with a search for lower electronic states, in the DFT code, 2 runs (108 to 146 atoms): 48 to 49 s each on one H200.", "PBEsol single point, with a search for lower electronic states, in the DFT code, 2 runs (108 to 146 atoms): 22 s each on one H200.", "RPBE single point, with a search for lower electronic states, in the DFT code, 2 runs (108 to 146 atoms): 22 to 29 s each on one H200.", "r²SCAN relaxations of forms, paths and saddles in the DFT code, 4 runs (107 to 108 atoms): 1,039 to 1,385 s each on 8 vCPUs (AMD EPYC 9755)."]}